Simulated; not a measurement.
{"formula": "Sr2Zn2In", "space_group": "C2/c", "property": "electric field gradients and quadrupole couplings", "method": {"name": "r²SCAN", "program": "dft", "known_error": "In our tests on 74 crystals, 83 quadrupole couplings of various elements lay typically 10% from the measured ones, and within 25% four times in five, though small ones can be far off."}, "notes": ["The gradients are for atoms at rest. Vzz is the tensor's principal value of largest size. A coupling is the size of eQVzz/h, for the isotope's tabulated quadrupole moment Q (Stone, IAEA, INDC(NDS)-0833, 2021).", "Spin–orbit coupling is left out, which can move the gradients at and beside In. In our tests it moved some heavy elements' by next to nothing, and Bi's in Bi₂Se₃ by over half."], "caution": "Some of these results are doubtful; see the notes after them.", "values": {"sites": {"Sr": {"Vzz_1e21_V_per_m2": 4.15, "asymmetry": 0.51, "isotope": "87Sr", "quadrupole_coupling_size_MHz": 30.6, "highest_NQR_line_MHz": 4.99}, "Zn": {"Vzz_1e21_V_per_m2": 2.4, "asymmetry": 0.46, "isotope": "67Zn", "quadrupole_coupling_size_MHz": 7.07, "highest_NQR_line_MHz": 2.04}, "In": {"Vzz_1e21_V_per_m2": -1.03, "asymmetry": 0.0, "Vzz_axis": "at 30° to its shortest bond (to Zn)", "isotope": "115In", "quadrupole_coupling_size_MHz": 19.2, "highest_NQR_line_MHz": 3.2}}}, "structure": {"cell": {"a": 10.471, "b": 6.233, "c": 8.654, "beta": 102.65}, "sites": [["Sr", "8f", 0.1475, 0.1414, 0.1473], ["Zn", "8f", 0.1434, 0.354, 0.4989], ["In", "4e", 0, 0.6292, 0.25]], "relaxed_in": "r²SCAN", "starting_structure": "a calculated one from the Alexandria database"}, "ground_state": {"method": "r²SCAN", "program": "dft", "energy_above_hull_meV_per_atom": 5, "magnetic_order": "none"}, "notes_on_the_results": {"notes": ["By Löwdin's projections, In's p orbital along the axis of Vzz holds 0.99 electrons, and the two across it 0.99 each on average. These counts move charge from anions to cations, so they compare only between sites with like neighbours, and to about 0.03 electron. In our tests an imbalance of under 0.2 electron followed the gradient poorly.", "At Sr and Zn, a coarser mesh of k-points may change the gradient by up to a quarter, or by 0.04 × 10²¹ V/m² where it is small."]}, "run_times": {"this_property": ["r²SCAN single point with electric field gradients, 2 runs (10 atoms): 21 s (672 k-points) and 34 s (1,568 k-points) on 16 vCPUs (AMD EPYC).", "r²SCAN single point (10 atoms, 320 k-points): 24 s on 16 vCPUs (AMD EPYC).", "Together these used 21 vCPU-minutes."]}}